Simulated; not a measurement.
{"formula": "Cs2Co3S4", "space_group": "Ibam", "property": "lattice thermal conductivity", "of": {"temperature_K": 600}, "method": {"name": "the phonons' Boltzmann equation with three-phonon, four-phonon and isotope scattering but none by spins, and wave-like tunnelling between branches, on forces from r²SCAN", "program": "The DFT code, phono3py 4.13 and FourPhonon 1.3, with our own scripts for the force constants", "known_error": "In our tests near 300 K, some in PBEsol, crystals that were too anharmonic for this method or had imaginary modes came out at 0.3 to 4 times the measured value."}, "notes": ["The forces are those of the antiferromagnetic state that was calculated, at 0 K. Heat that the spins carry is left out, and so is their scattering of phonons. That scattering would lower the lattice's part, above all where the spins are disordered. In our test at 300 K, MnF₂, MnO and MnTe, and NiO and Fe₂O₃ with a U, came out at 0.7 to 1.4 times their measured conductivities, but Cr₂O₃ at 3.4 times.", "An element's sites are numbered in the order in which the structure lists them.", "Wavevectors q are in the reciprocal axes of the conventional cell.", "The remaining notes are on the crystal's structure and ground state.", "r²SCAN's large moments can open a gap in a chalcogenide or pnictide of Fe, Co or Ni that is really a metal, as FeSe is, though a real gap may also be over twice as wide.", "r²SCAN can choose the wrong magnetic order, or give one to a crystal that really has none."], "caution": "Some of these results are doubtful; see the notes after them.", "values": {"conductivity_W_per_m_K": null}, "structure": {"cell": {"a": 5.679, "b": 11.233, "c": 13.86}, "sites": [["Cs", "8j", 0.2357, 0.3789, 0], ["Co", "4a", 0, 0, 0.25], ["Co", "8g", 0, 0.2656, 0.25], ["S", "16k", 0.2233, 0.133, 0.1616]], "relaxed_in": "r²SCAN", "starting_structure": "a measured one from the Crystallography Open Database"}, "ground_state": {"method": "r²SCAN", "program": "dft", "energy_above_hull_meV_per_atom": 0, "magnetic_order": "antiferromagnetic"}, "notes_on_the_results": {"notes": ["The conductivity isn't settled, since in displacements as large as thermal motion's at 600 K the cubic forces are 32.8% of the harmonic ones, and we trust force constants of the lattice at rest only up to 30%. Its phonons' widths are on average 3.6% of their frequencies. The fitted force constants give no imaginary phonon.", "The solution itself came to 1.08 W/(m K), as a mean over directions. That and the figures below may be far off, and count as no values. In our tests, crystals that were too anharmonic mostly came out at 0.4 to 0.9 times their measured conductivities, but CuI at 4 times. The force constants were fitted to the forces in 78 randomly displaced supercells, with Born charges found by perturbation theory with PBEsol+U, on the crystal as relaxed in that, with a U of 3.32 eV on Co.", "By direction, the solution came to 1.31 W/(m K) along a, 1.27 along b and 0.65 along c.", "The heat capacity is 1.65 MJ/(m³ K). In displacements as large as classical thermal motion's, the cubic forces are 33% of the harmonic ones. The strongest bonds set that figure, which says little of a loosely held atom. Over all the modes, most of which carry little heat, the phonons' widths are on average 3.6% of their frequencies, and would be 2.4% without four-phonon scattering. Four-phonon collisions make 19% of the scattering of those that carry the heat.", "Half of the heat is carried by phonons below 41 cm⁻¹, and nine tenths below 140, in a spectrum that reaches 333 and whose widest gap runs from 167 to 214. Half is carried by free paths of over 7.4 nm, in modes that hold 1.5% of the heat capacity. Half is carried by phonons that are faster than 1.8 km/s, and half by those that live longer than 4.5 ps. These medians follow whichever modes still carry the heat, so more scattering can raise them. Those figures are of the mean over directions. In the worst one, half of the heat is carried by modes that hold 0.24% of the heat capacity, and the carriers' velocities have a median component that way of 1.6 km/s, and their lifetimes a median of 8.5 ps. In the best, those are 1.9%, 1.5 km/s and 3.2 ps.", "By frequency, in steps of 20 cm⁻¹ from zero, the shares of the heat are 17, 32, 14, 6, 6, 6, 8 and 6%, with 4% above 160. By branch, counted from the lowest at each wavevector, the first 6 carry 18, 17, 22, 3, 1 and 0%, and the other 48 together 39%.", "These are the 8 modes with the largest shares of the heat on this mesh of 450 wavevectors, each with its number of equivalent wavevectors, its frequency, speed and lifetime, and their joint share: branch 3 at q = (0, 0, 1/5), ×2, 17 cm⁻¹, 3.4 km/s, 48 ps, 3.8%; branch 3 at q = (0, 1/5, 0), ×2, 22 cm⁻¹, 3.5 km/s, 24 ps, 2.7%; branch 3 at q = (1/9, 1/5, 0), ×4, 34 cm⁻¹, 3.5 km/s, 12 ps, 2.4%; branch 1 at q = (0, 1/5, 1/5), ×4, 15 cm⁻¹, 1.9 km/s, 45 ps, 2.4%; branch 3 at q = (1/9, 0, 0), ×2, 24 cm⁻¹, 3.5 km/s, 16 ps, 2.0%; branch 2 at q = (0, 1/5, 0), ×2, 14 cm⁻¹, 2.3 km/s, 38 ps, 1.8%; branch 3 at q = (1/9, 1/5, 1/5), ×8, 37 cm⁻¹, 3.3 km/s, 5.8 ps, 1.8%; branch 1 at q = (1/9, 0, 1/5), ×4, 16 cm⁻¹, 1.9 km/s, 26 ps, 1.6%. The modes nearest Γ also stand for the longer waves that the mesh misses, so their shares, and those of the lowest frequencies, depend on the mesh. The four-phonon rates are sampled at random, so the lifetime and share of a mode that is scattered mostly that way can be far off.", "It would be 23% higher without four-phonon scattering, the same with one isotope of each element, and 1% lower by relaxation times, which treat every collision as resisting the flow. Tunnelling between modes gives 17% of it, or 0.19 W/(m K), which is left out of the shares of the heat above. Our own correction for the longest sound waves, which phono3py's mesh samples poorly, gives 9% of the conductivity. In grains of 100 nm, whose walls scatter every phonon, it is 0.93 W/(m K), or 86% as much. That includes 0.19 W/(m K) of tunnelling, which was calculated again with the walls' scattering added to the modes' widths. Of the heat in those grains, tunnelling aside, half is carried below 48 cm⁻¹ and nine tenths below 146, and the lowest three branches carry 49%. With tunnelling, the conductivity within such a grain is 1.18 W/(m K) along a, 1.11 along b and 0.51 along c. Tunnelling isn't calculated again for the mean values without four-phonon scattering and with one isotope of each element, but is held at 0.19 W/(m K).", "By the fitted force constants, the lowest optical mode at Γ is 53 cm⁻¹, moving the atoms mostly along c, with 92% of its kinetic energy on Cs; and the lowest mode of the waves that double the cell, at q = (0, 1/2, 1/2), is 34 cm⁻¹, with 59% of its kinetic energy on Cs, 23% on Co (15% on Co2) and 18% on S. Under 40 cm⁻¹ the fit can be off by tens of cm⁻¹, and can hide a weak instability. A mode can be low because its atoms are heavy, so these shares needn't show which atom is held most loosely.", "A separate calculation of its harmonic spectrum, by frozen waves, found no imaginary mode at its own wavevectors.", "The remaining notes are on the crystal's structure and ground state.", "Learned potentials relaxed some other structures of this formula and put them higher, and DFT didn't calculate them, so one may still be lower.", "A non-collinear magnetic order, of which none was calculated, is likely to be lower."]}, "run_times": {"this_property": ["Drawing of randomly displaced supercells: 2 s on 4 vCPUs (AMD EPYC).", "r²SCAN single point, 82 runs (spin-polarised): from 13 s (54 atoms, 4 k-points) to 2.1 min (90 atoms, 9 k-points) on 16 vCPUs, summing to 65 min.", "PBEsol+U single point, 4 runs (18 atoms, 24 k-points, spin-polarised): from 16 s (light settings) to 24 s on 4 vCPUs (AMD EPYC), summing to 78 s.", "PBEsol+U single point (18 atoms, 135 k-points, spin-polarised): 16 s on 16 vCPUs (AMD EPYC).", "PBEsol+U search for the lowest filling of the orbitals, 2 runs (18 atoms, 16 k-points, spin-polarised, light settings): 24 to 69 s each on 4 vCPUs (AMD EPYC).", "PBEsol+U relaxation (18 atoms, 24 k-points, spin-polarised, 5 steps): 17 s on 16 vCPUs (AMD EPYC).", "PBEsol+U single point with band energies, 3 runs (18 atoms, 135 k-points, spin-polarised): from 30 s (bands at 8 k-points) to 52 s (bands at 59 k-points) on 16 vCPUs (AMD EPYC), summing to 1.9 min.", "PBEsol+U DFPT permittivity and Born charges with their ground state (18 atoms, 45 k-points, further k-points of its own for the field's response, spin-polarised): 93 s on 16 vCPUs (AMD EPYC).", "phono3py and FourPhonon, phonon Boltzmann transport with three-phonon scattering and randomly sampled four-phonon processes, after a fit of force constants to given forces (18 atoms, 450 three-phonon q-points): 3.2 min on 16 vCPUs (AMD EPYC).", "Together these used 19 vCPU-hours."]}}